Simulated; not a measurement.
{"formula": "La2Pd3PtSi4", "space_group": "P-4m2", "property": "electric field gradients and quadrupole couplings", "method": {"name": "r²SCAN", "program": "our DFT code", "known_error": "These runs use's own PAW data, which differ from the ground state's."}, "notes": ["The gradients are for atoms at rest. Vzz is the tensor's principal value of largest size. A coupling is the size of eQVzz/h, for the isotope's tabulated quadrupole moment Q (Stone, IAEA, INDC(NDS)-0833, 2021). A site's number counts its element's sites in the structure's order.", "Spin–orbit coupling is left out, which can move the gradients at and beside Pt. In our tests it moved some heavy elements' by next to nothing, and Bi's in Bi₂Se₃ by over half.", "We haven't compared a gradient at Pt with measurement, so the known error doesn't cover it."], "caution": "Some of these results are doubtful; see the notes after them.", "structure": {"cell": {"a": 4.283, "c": 9.988}, "sites": [["La", "2g", 0, 0.5, 0.2556], ["Pd", "1a", 0, 0, 0], ["Pd", "2g", 0, 0.5, 0.6211], ["Pt", "1b", 0.5, 0.5, 0], ["Si", "1c", 0.5, 0.5, 0.5], ["Si", "1d", 0, 0, 0.5], ["Si", "2g", 0, 0.5, 0.8724]], "relaxed_in": "r²SCAN", "starting_structure": "a calculated one from the Alexandria database"}, "values": {"sites": {"La": {"Vzz_1e21_V_per_m2": 2.76, "asymmetry": 0.51, "isotope": "139La", "quadrupole_coupling_size_MHz": 13.7, "highest_NQR_line_MHz": 2.86}, "Pd1": {"Vzz_1e21_V_per_m2": 1.91, "asymmetry": 0.0, "isotope": "105Pd", "quadrupole_coupling_size_MHz": 30.5, "highest_NQR_line_MHz": 9.14}, "Pd2": {"Vzz_1e21_V_per_m2": -0.35, "asymmetry": 0.46, "isotope": "105Pd", "quadrupole_coupling_size_MHz": 5.65, "highest_NQR_line_MHz": 1.63}, "Pt": {"Vzz_1e21_V_per_m2": -6.61, "asymmetry": 0.0, "Vzz_axis": "along c"}, "Si1": {"Vzz_1e21_V_per_m2": -4.17, "asymmetry": 0.0}, "Si2": {"Vzz_1e21_V_per_m2": -4.09, "asymmetry": 0.0}, "Si3": {"Vzz_1e21_V_per_m2": -0.36, "asymmetry": 0.17}}}, "ground_state": {"method": "r²SCAN", "program": "our DFT code", "energy_above_hull_meV_per_atom": 45, "magnetic_order": "none"}, "notes_on_the_results": {"notes": ["By Löwdin's projections in our DFT code, Pt's d orbitals hold 8.96 electrons, and dxy + dx²−y² − (dxz + dyz)/2 − dz² is −0.03, with z along the axis of Vzz. These counts move charge from anions to cations, so they compare only between sites with like neighbours, and to about 0.03 electron. A positive imbalance makes Vzz more positive, but uneven p orbitals, which aren't counted, often outweigh it.", "The gradient at Pd1, Pd2 and Pt is what is left of large parts that cancel. In our repeats of gradients over 0.3 × 10²¹ V/m² that passed our other checks, our DFT code's and VASP's sizes differed by over a quarter at 3 of 36 sites of Pd.", "At La, Pd1, Pd2, Si1, Si2 and Si3, a coarser mesh of k-points may change the gradient by up to a quarter, or by 0.04 × 10²¹ V/m² where it is small."]}, "run_times": {"this_property": ["Our DFT code, r²SCAN single point with electric field gradients (10 atoms, 2,250 k-points): 2.2 min on 4 vCPUs (Intel Xeon).", "Our DFT code, r²SCAN single point with electric field gradients on a coarser k-mesh as a check (10 atoms, 1,024 k-points): 61 s on 4 vCPUs (Intel Xeon).", "Our DFT code, r²SCAN single point (10 atoms, 486 k-points): 31 s on 4 vCPUs (AMD EPYC).", "Together these used 15 vCPU-minutes."]}}